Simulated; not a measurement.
{"formula": "Na2BiAuCl6", "space_group": "P1", "property": "effective masses", "method": {"name": "r²SCAN+rVV10 without spin–orbit coupling or phonons, as the bare bands' conductivity masses, averaged over each edge's carriers at 300 K", "program": "The DFT code and BoltzTraP2 26.3.1", "known_error": "Without spin–orbit coupling, masses in compounds of Tl, Pb, Bi, Po or At can be far off, and in our tests on two lead chalcogenides were about four times the measured ones or more."}, "notes": ["A carrier's mass is the harmonic mean over directions.", "The distance to the next band is the least at one k-point, among the states within 0.1 eV of the edge.", "Spin–orbit coupling on its heavy atoms can change the masses markedly.", "Coordinates of k are in the reciprocal axes of the conventional cell.", "The remaining notes are on the crystal's structure and ground state.", "Without spin–orbit coupling, the gap in r²SCAN+rVV10 of a compound of Pb, Bi or Po can be far wider than the real one, as it is in PbTe and Bi₂Te₃.", "With spin–orbit coupling a gap in r²SCAN+rVV10 is usually too narrow, so it needn't be nearer the real one than the gap without."], "structure": {"cell": {"a": 6.929, "b": 6.982, "c": 7.379, "alpha": 90.9, "beta": 115.04, "gamma": 120.85}, "sites": [["Na", "1a", 0, 0, 0], ["Na", "1a", 0.0547, 0.5031, 0.5533], ["Bi", "1a", 0.6501, 0.3057, 0.9512], ["Au", "1a", 0.6451, 0.8833, 0.2548], ["Cl", "1a", 0.1252, 0.4074, 0.2228], ["Cl", "1a", 0.1763, 0.224, 0.7461], ["Cl", "1a", 0.4974, 0.111, 0.2595], ["Cl", "1a", 0.5303, 0.9276, 0.7269], ["Cl", "1a", 0.8255, 0.5827, 0.7461], ["Cl", "1a", 0.8651, 0.7234, 0.261]], "relaxed_in": "r²SCAN+rVV10", "starting_structure": "a calculated one from the Alexandria database"}, "values": {"electron_mass_mₑ": 1.3, "electron_masses_by_direction_mₑ": {"at 6° from [1−10]": 0.71, "at 3° from [110]": 1.4, "at 6° from the normal to the ab plane": 5.6}, "electron_density_of_states_mass_mₑ": 1.7, "effective_density_of_conduction_states_at_300_K_per_cm3": 5.4e+19, "conduction_bottom_at": "zone-boundary point k = (0, 0, 0.5)", "distance_to_the_next_conduction_band_eV": 0.31, "hole_mass_mₑ": 1.9, "hole_masses_by_direction_mₑ": {"at 3° from [110]": 0.7, "at 14° from [1−11]": 9.7, "at 24° from [011]": 18}, "hole_density_of_states_mass_mₑ": 5.5, "effective_density_of_valence_states_at_300_K_per_cm3": 3.3e+20, "valence_top_at": "zone-boundary point k = (0.5, 0, 0)", "distance_to_the_next_valence_band_eV": 0.33}, "ground_state": {"method": "r²SCAN+rVV10", "program": "dft", "energy_above_hull_meV_per_atom": 53, "magnetic_order": "none"}, "run_times": {"this_property": ["r²SCAN+rVV10 single point with band energies, 5 runs (10 atoms, 48 k-points): from 13 s (bands at 112 k-points) to 27 s (bands at 320 k-points) on 16 vCPUs (Intel Xeon), summing to 1.8 min.", "r²SCAN+rVV10 single point with band energies (10 atoms, 48 k-points, bands at 1 k-point): 19 s on 4 vCPUs (Intel Xeon).", "BoltzTraP2, band interpolation and Boltzmann transport (10 atoms, 4 bands, 643 irreducible k-points): 9 s on 4 vCPUs (AMD EPYC).", "Together these used 31 vCPU-minutes."]}}